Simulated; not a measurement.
{"formula": "Mg3AuIn", "space_group": "C2/m", "property": "electric field gradients and quadrupole couplings", "method": {"name": "r²SCAN", "program": "dft", "known_error": "These runs use's own PAW data, which differ from the ground state's."}, "notes": ["The gradients are for atoms at rest. Vzz is the tensor's principal value of largest size. A coupling is the size of eQVzz/h, for the isotope's tabulated quadrupole moment Q (Stone, IAEA, INDC(NDS)-0833, 2021). A site's number counts its element's sites in the structure's order.", "Spin–orbit coupling is left out, which can move the gradients at and beside Au and In. In our tests it moved some heavy elements' by next to nothing, and Bi's in Bi₂Se₃ by over half."], "caution": "Some of these results are doubtful; see the notes after them.", "values": {"sites": {"Mg1": {"Vzz_1e21_V_per_m2": 1.29, "asymmetry": 0.33, "isotope": "25Mg", "quadrupole_coupling_size_MHz": 6.2, "highest_NQR_line_MHz": 1.82}, "Mg2": {"Vzz_1e21_V_per_m2": -1.11, "asymmetry": 0.32, "isotope": "25Mg", "quadrupole_coupling_size_MHz": 5.33, "highest_NQR_line_MHz": 1.57}, "Mg3": {"Vzz_1e21_V_per_m2": 2.04, "asymmetry": 0.25, "isotope": "25Mg", "quadrupole_coupling_size_MHz": 9.8, "highest_NQR_line_MHz": 2.9}, "Au": {"Vzz_1e21_V_per_m2": 7.37, "asymmetry": 0.23, "Vzz_axis": "at 60° to its shortest bond (to Mg)", "isotope": "197Au", "quadrupole_coupling_size_MHz": 97.5, "highest_NQR_line_MHz": 49.1}, "In": {"Vzz_1e21_V_per_m2": 4.0, "asymmetry": 0.64, "isotope": "115In", "quadrupole_coupling_size_MHz": 74.8, "highest_NQR_line_MHz": 12.0}}}, "structure": {"cell": {"a": 10.504, "b": 4.634, "c": 8.848, "beta": 89.75}, "sites": [["Mg", "4i", 0.0972, 0, 0.1479], ["Mg", "4i", 0.1259, 0, 0.5967], ["Mg", "4i", 0.3947, 0, 0.1351], ["Au", "4i", 0.2349, 0, 0.8824], ["In", "4i", 0.408, 0, 0.6272]], "relaxed_in": "r²SCAN", "starting_structure": "a calculated one from the Alexandria database"}, "ground_state": {"method": "r²SCAN", "program": "dft", "energy_above_hull_meV_per_atom": 64, "magnetic_order": "none"}, "notes_on_the_results": {"notes": ["By Löwdin's projections in the DFT code, Au's d orbitals hold 9.80 electrons, and dxy + dx²−y² − (dxz + dyz)/2 − dz² is 0.00, with z along the axis of Vzz. These counts move charge from anions to cations, so they compare only between sites with like neighbours, and to about 0.03 electron. A positive imbalance makes Vzz more positive, but uneven p orbitals, which aren't counted, often outweigh it.", "The gradient at Au is less sure than the known error says. Those of linear gold(I) were 11 to 38% too small, and those of square-planar gold(III) up to 1.9 mm/s off, most of all where the measured one is near zero.", "At Mg1, Mg2, Mg3 and In, a coarser mesh of k-points may change the gradient by up to a quarter, or by 0.04 × 10²¹ V/m² where it is small."]}, "run_times": {"this_property": ["r²SCAN single point with electric field gradients (10 atoms, 1,920 k-points): 40 s on 16 vCPUs (Intel Xeon).", "r²SCAN single point with electric field gradients on a coarser k-mesh as a check (10 atoms, 864 k-points): 3.3 min on 4 vCPUs (Intel Xeon).", "r²SCAN single point (10 atoms, 432 k-points): 18 s on 16 vCPUs (Intel Xeon).", "Together these used 29 vCPU-minutes."]}}